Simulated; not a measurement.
{"formula": "Ba3Zn2In2", "space_group": "C2/m", "property": "optical response and colour of a metal", "method": {"name": "r²SCAN", "program": "dft", "known_error": "In our tests on 21 metals, its reflectance near 633 nm missed the measured one by 4 percentage points in the median, but by 19 to 28 in copper, TiN and AuAl₂, and in an earlier test by 38 in VN."}, "notes": ["The spectrum is that of independent particles, without local fields or spin–orbit coupling. The free electrons' damping isn't calculated, but taken as 0.1 eV. The transitions between bands are smeared by 0.1 eV, and their lifetimes, which would smooth peaks and dips, are left out.", "A reflectance is a flat surface's at normal incidence, and the colour is that of its mirror reflection in daylight. They and ε are means over polarisations. The film is free-standing and has that mean ε, and the sunlight is AM1.5G. The sphere is far smaller than the wavelength, and a value for a range is a mean over photon energy. The dip is the lowest clear local minimum from 390 to 750 nm, and its place is only rough.", "The lowest plasmon is taken as the first energy at which ε₁ rises through zero with an ε₂ under 2, or under 5 if that zero is sharp. The strongest peak of energy loss can lie far higher. Over 8 eV ε₁ often grazes zero, so the plasmon can be many eV wide, and another zero could have counted. Its energy hasn't been tested against measurement."], "structure": {"cell": {"a": 13.387, "b": 4.475, "c": 9.044, "beta": 114.3}, "sites": [["Ba", "2a", 0, 0, 0], ["Ba", "4i", 0.1913, 0, 0.6524], ["Zn", "4i", 0.3004, 0, 0.0624], ["In", "4i", 0.4813, 0, 0.6623]], "relaxed_in": "r²SCAN", "starting_structure": "a calculated one from the Alexandria database"}, "values": {"unscreened_plasma_energy_of_free_electrons_eV": 2.54, "least_unscreened_plasma_energy_over_polarisations_eV": 1.17, "polarisation_of_plasmon_and_onset": "in the direction in which the crystal conducts best", "lowest_plasmon_eV": 9.11, "interband_onset_eV": null, "reflectance_percent": {"450 nm": 47, "550 nm": 44, "633 nm": 53, "650 nm": 56}, "permittivity_at_633_nm": {"ε1": -4.7, "ε2": 8.5}, "dip_in_reflectance": {"wavelength_nm": 570, "reflectance_percent": 42}, "interband_ε2": {"0.5 eV": 50, "0.75 eV": 34, "1 eV": 29, "1.25 eV": 27, "1.5 eV": 21, "2 eV": 7.9, "3 eV": 8.0, "5 eV": 3.7}, "plasmonic_quality_−ε1/ε2_at_633_nm": 0.56, "colour_CIELAB": {"L*": 73, "a*": 3, "b*": -1, "C*": 4}, "sunlight_absorbed_by_an_opaque_piece_percent": 44, "daylight_through_a_10_nm_film_percent": 43, "width_of_hyperbolic_range_eV": 0.0, "absorption_of_a_small_sphere_in_water_um2_per_um3": {"400 to 700 nm": 27, "700 to 1350 nm": 6.2}, "mean_interband_ε2_from_800_to_2500_nm": 31}, "ground_state": {"method": "r²SCAN", "program": "dft", "energy_above_hull_meV_per_atom": 59, "magnetic_order": "none"}, "notes_on_the_results": {"notes": ["The free electrons' plasma energy is 2.54 eV (3.5 along b, 2.4 at 47° from c and 1.2 at 23° from a). The plasmon is given for light polarised in the direction in which the crystal conducts best. That polarisation's ε₁ first rises through zero at 4.38 eV, but with an ε₂ of 3.5 that is too damped to count as a plasmon. With such a loss a zero counts only if its width is under a fifth of its energy, and this one's width is more than that energy. The lowest zero that is sharp, or has little loss, is the plasmon at 9.11 eV.", "Up to 8 eV, the mean ε₂ of the transitions between bands has a local peak of 10 at 2.4 eV. For light polarised in the direction in which the crystal conducts best, the ε₂ of the transitions between bands is already over 1 at 0.3 eV, the lowest energy that is looked at, so no onset is given. A clear window, in which it stays under 1 just above the plasmon, is looked for only where the plasmon lies under 5 eV.", "At 633 nm, by axis, ε is −7.7 + 9.1i along b, −6.2 + 9.3i nearly perpendicular to the ab plane and −0.29 + 7.0i at 4° from a. Depending on the polarisation, the reflectance runs from 38 to 63%, a contrast of 25 points.", "Between 0.5 and 5 eV, a small sphere of it in water absorbs with its most prominent peak at 2.08 eV, where its cross-section for each volume is 24 μm² per μm³ and ε is −4.9 + 7.9i for the polarisation that absorbs most. By 5 eV that cross-section has risen further, to 123. The sphere's plasmon needs ε₁ near −3.5 and a small ε₂.", "From 1.98 eV to 3.71 eV, ε₁ is negative for one polarisation and positive for another, and that is the widest of several such stretches. But to count as hyperbolic it has to be larger in size than ε₂ in both, and no such range is 0.05 eV wide. Within that stretch it comes nearest at 2.13 eV, where ε is −3.9 + 8.4i along b and 3.3 + 6.8i at 10° from a."]}, "run_times": {"this_property": ["r²SCAN single point with independent-particle optics (7 atoms, 240 k-points, 120-point k-mesh for the optics, 122 bands, k·p interpolation between the k-points): 74 s on 4 vCPUs (AMD EPYC)."]}}